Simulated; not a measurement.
{"property": "adsorption energy", "adsorbate": "Ru(chd)(CO)3", "adsorbate_name": "tricarbonyl(1,3-cyclohexadiene)ruthenium", "adsorbate_formula": "C9H8O3Ru", "surface": "Mo(110), with half a layer of O in threefold hollows (2×1)", "series": ["Adsorption of compounds of Ru on Mo(110), with half a layer of O in threefold hollows (2×1), changing the ligands", "Adsorption of Ru(chd)(CO)3 on metals with adsorbed O, changing the metal, with its usual cover of O", "Adsorption of Ru(chd)(CO)3 on the metals, nitrides and oxides that meet in selective deposition, changing the surface"], "definition": "The energy of the slab with one adsorbate, less those of the relaxed clean slab and the free adsorbate, so that a negative one means binding. It has no zero-point, thermal or spin–orbit term.", "method": "Plane-wave PAW DFT, with a dipole correction and Gaussian smearing of 0.2 eV, extrapolated to none. r²SCAN+rVV10 relaxed the slabs at a cutoff of 570 eV with a Γ-centred 3×3 mesh. rev-vdW-DF2 and vdW-DF2 each relaxed the lowest structure and its references again, with no search of its own (so a looser form may be lower in it) and with the slab scaled to its own lattice, at 510 eV (570 for vdW-DF2). The free adsorbate is in a box, at Γ with 0.01 eV of smearing, relaxed from a conformer that the learned potential OrbMol chose. The DFT code's cutoffs are the middle of a smooth edge, and its single points have its search for lower electronic states. The slab's runs have no spin, and that with the adsorbate was tested for a magnetic state.", "slab": "The slab was cut from the bulk crystal, with 4 atomic layers. The lowest 2 are held at the bulk's places. Its cell has 64 Mo and 8 O, and one adsorbate on one side, which is 0.89 per nm².", "search": "The learned potential PET-MAD with D3 and another learned potential proposed poses from 240 starts and 48 further moves. DFT took a few steps in 17 trials, and went on to relax 8. The search was for the whole molecule, and didn't look for its reactions, whose products may lie much lower. A further search with PET-MAD, from 80 more starts, let the molecule's ligands slip on its metal, and DFT's trials include its best whole poses. Starts were put in contact, so a barrier may lie between the gas and a structure here.", "known_errors": "This sort of face wasn't checked against measurements. On others r²SCAN+rVV10 mostly bound small adsorbates too strongly, with mean errors of 23% for atoms, radicals and CO on bare metals, 31% for other molecules there and 41% on bare conducting compounds. Against the RPA on its own structures, on Cu, Ru, Mo and TiN, r²SCAN+rVV10 bound molecules more strongly by 0.42 eV on average (44%, in 38 cases), and atoms and radicals by 0.45 eV (12%, in 17). rev-vdW-DF2 did so by 21% and 13%. In 70 random cases, two searches that were at least as thorough as this one differed by over 0.05 eV in five (by up to 1.2 eV, or about 50%), and in a sixth only one of them found a minimum with the molecule whole. So a lower structure is missed in a few per cent or more. In 25 cases, 1.3 to 2 times the area moved the energy by 0.02 eV on average (1%), and 0.19 at most. On ten metallic faces two more held layers moved CO's and O's energies by 0.06 eV on average (2%), and by 0.13 at most.", "notes": ["The pattern of O is borrowed from W(110)."], "adsorption_energy_eV": {"r²SCAN+rVV10": -2.3, "rev-vdW-DF2": -1.93, "vdW-DF2": -0.6}, "agreement": "The 3 functionals agree on the sign. They span 1.70 eV, or 74% of r²SCAN+rVV10's value.", "in_r²SCAN+rVV10": {"geometry": {"about": "A bond here is a distance within 0.4 Å of the sum of two covalent radii, or 0.3 Å with H.", "binding": "2 of its C are each bonded to 3 Mo of the surface; 2 of its O are each bonded to 2 Mo of the surface. Within the slab 4 Mo–O bonds opened and 4 Mo–O bonds formed.", "bonds_to_the_surface": {"adsorbate C (which had bonds to 1 O and 1 Ru) to surface Mo (which had 1 O among its neighbours)": {"ang": [2.13, 2.23], "bond_index_ICOBI": [0.61, 0.38]}, "adsorbate C (which had bonds to 1 O and 1 Ru) to surface Mo (which had 2 O among its neighbours)": {"ang": [2.18, 2.27, 2.27, 2.46], "bond_index_ICOBI": [0.5, 0.33, 0.3, 0.27]}, "adsorbate O (which had bonds to 1 C) to surface Mo (which had 1 O among its neighbours)": {"ang": [2.16, 2.3], "bond_index_ICOBI": [0.35, 0.23]}, "adsorbate O (which had bonds to 1 C) to surface Mo (which had 2 O among its neighbours)": {"ang": [2.18, 2.18], "bond_index_ICOBI": [0.3, 0.29]}}, "height_of_its_lowest_C_over_the_outermost_O_ang": 0.33, "its_most_changed_bonds_free_and_adsorbed_ang": {"C–O": [[1.146, 1.329], [1.146, 1.307], [1.146, 1.145]], "Ru–C": [[2.224, 2.356], [2.223, 2.345], [1.914, 1.987], [1.914, 1.974]], "C–C": [[1.434, 1.401], [1.433, 1.401], [1.415, 1.441], [1.514, 1.505]]}, "largest_move_in_the_slab_but_for_H_ang": {"O": 1.26}, "shortest_distance_to_its_periodic_images_ang": 5.22}, "parts_of_the_energy_eV": {"straining_the_slab": 0.82, "straining_the_adsorbate": 3.82, "between_its_periodic_images_without_the_slab": 0.01, "joining_the_two_in_those_shapes": -6.95}, "rVV10's_term_within_the_whole_eV": -1.03, "bader_charges_e": {"net_on_the_adsorbate's_atoms": -1.65, "at_its_closest_bonds_before_and_after": {"adsorbate O (which had bonds to 1 C)": [-1.19, -1.15], "surface Mo (which had 1 O among its neighbours)": [0.37, 0.6], "adsorbate C (which had bonds to 1 O and 1 Ru)": [0.99, -0.06], "surface Mo (which had 2 O among its neighbours)": [0.62, 0.83]}}, "dipole_of_the_free_adsorbate_debye": 3.11, "work_function_clean_and_covered_eV": [5.17, 4.13], "d_band_centre_of_the_clean_site_from_the_fermi_level_eV": {"Mo": -0.37}, "other_relaxed_structures": [{"binding": "1 of its C is bonded to 3 Mo of the surface; 1 of its O is bonded to 2 Mo of the surface; 1 of its C is bonded to 2 Mo of the surface; 1 of its O is bonded to 1 Mo of the surface.", "closest_bonds": ["adsorbate C (which had bonds to 1 O and 1 Ru) to surface Mo (which had 2 O among its neighbours), 2.24 Å", "adsorbate C (which had bonds to 1 O and 1 Ru) to surface Mo (which had 1 O among its neighbours), 2.25 Å"], "energy_from_the_same_zero_eV": -1.69}, {"binding": "2 of its C are each bonded to 3 Mo of the surface; 2 of its O are each bonded to 2 Mo of the surface; its Ru is bonded to 1 O of the surface.", "closest_bonds": ["adsorbate C (which had bonds to 1 O and 1 Ru) to surface Mo (which had 1 O among its neighbours), 2.07 Å", "adsorbate C (which had bonds to 1 O and 1 Ru) to surface Mo (which had 1 O among its neighbours), 2.14 Å"], "energy_from_the_same_zero_eV": -1.59}, {"binding": "Its H is near enough to the surface's Mo for a long or partial bond.", "closest_bonds": ["adsorbate H (which had bonds to 1 C) to surface Mo (which had 1 O among its neighbours), 2.54 Å"], "energy_from_the_same_zero_eV": -0.79}, {"binding": "It is split into C8H8O2Ru (bonded to the surface's Mo and O) and CO (bonded to the surface's Mo). Within the adsorbate 3 Ru–C bonds opened.", "energy_from_the_same_zero_eV": -2.03}], "structure": {"about": "In Å, from the slab's nearest atom, with z along the outward normal.", "cell_ang": [[10.891, 0.0, 0.0], [-3.63, 10.268, 0.0], [0.0, 0.0, 29.0]], "adsorbate": ["Ru -1.35 0.19 2.72", "C -1.48 0.99 5.77", "C -0.91 -0.44 5.80", "C -0.23 -0.81 4.51", "C 0.54 0.13 3.82", "C 0.06 1.49 3.81", "C -1.14 1.72 4.50", "H -1.07 1.58 6.61", "H -2.56 0.98 5.91", "H -0.17 -0.54 6.60", "H -1.70 -1.16 6.03", "H 0.00 -1.86 4.36", "H 1.38 -0.16 3.19", "H 0.52 2.23 3.18", "H -1.64 2.67 4.33", "C -2.86 -0.53 3.59", "O -3.74 -0.96 4.17", "C -0.89 -1.26 1.47", "O -0.51 -2.51 1.72", "C -2.24 1.55 1.57", "O -2.41 2.83 1.78"], "nearest_atoms_of_the_slab": ["Mo 0.00 0.00 0.00", "Mo 0.88 -2.69 0.08", "Mo -3.60 2.46 0.00", "Mo -1.74 -2.70 -0.06", "Mo -2.59 -0.07 0.16", "Mo -0.93 2.52 0.05", "O 1.54 0.82 1.13", "O 0.55 3.37 1.15", "O 2.34 -1.77 1.16", "O -4.21 -0.96 1.17", "O -5.09 1.64 1.16", "O -3.22 -3.50 1.12", "Mo -1.89 5.16 -0.07", "Mo -0.88 -5.28 -0.07", "Mo 1.90 2.43 -0.06", "Mo 2.83 -0.16 -0.04", "Mo -0.89 -1.36 -2.23", "O -0.42 5.92 1.11", "O -5.90 4.21 1.12", "Mo -1.80 1.21 -2.21"]}}, "as_the_other_functionals_relaxed_it": {"rev-vdW-DF2": {"lattice_longer_by_percent": 0.1, "bond_from_its_C_to_Mo_ang": 2.14}, "vdW-DF2": {"lattice_longer_by_percent": 2.7, "binding": "1 of its C is bonded to 3 Mo of the surface; 1 of its C is bonded to 2 Mo of the surface; 1 of its O is bonded to 2 Mo of the surface; 1 of its O is bonded to 1 Mo of the surface. Within the slab 4 Mo–O bonds opened and 4 Mo–O bonds formed.", "bond_from_its_C_to_Mo_ang": 2.14}}, "orbital_levels_from_the_vacuum_eV": {"about": "An empty level within 1.2 eV of the vacuum is left out.", "r²SCAN+rVV10": {"free_adsorbate": {"highest_filled": -5.76, "lowest_empty": -1.55}}}, "runs_below": "They are those on the slab with its adsorbate, and any that ran out of memory. The references' had like inputs, and are left out with their warnings. The first steps were stopped after six on purpose, which the DFT code can call a failure.", "run_times": ["relaxations with a learned potential, and not DFT (93 atoms): 39 s on one shared H100.", "search for poses with the learned potential PET-MAD-S 1.6.0 and D3, 2 runs (93 atoms): 1,140 to 1,165 s each on 16 vCPUs (AMD EPYC).", "r²SCAN+rVV10 first steps from several poses in the DFT code, 5 runs (93 atoms): 1,741 to 4,273 s each on 8 vCPUs (AMD EPYC, Intel Xeon).", "r²SCAN+rVV10 relaxation, 8 runs (93 atoms): 988 to 2,612 s each on 8 vCPUs (AMD EPYC, Intel Xeon).", "r²SCAN+rVV10 single point, 5 runs (93 atoms): 255 to 3,359 s each on 16 vCPUs (AMD EPYC, Intel Xeon).", "run in the DFT code that needed more memory, 2 runs: 227 to 353 s each on 8 vCPUs (AMD EPYC, Intel Xeon).", "rev-vdW-DF2 relaxation (93 atoms): 1,690 s on 8 vCPUs (Intel Xeon).", "rev-vdW-DF2 single point (93 atoms): 224 s on 16 vCPUs (Intel Xeon).", "vdW-DF2 relaxation (93 atoms): 871 s on 16 vCPUs (AMD EPYC).", "vdW-DF2 single point (93 atoms): 62 s on 16 vCPUs (AMD EPYC)."]}